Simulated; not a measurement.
{"formula": "FrRbSb3", "space_group": "Fmmm", "property": "relaxed structure and formation energy", "method": {"name": "r²SCAN+rVV10", "program": "dft", "known_error": "On compounds with a large volume per atom in our tests, it missed measured formation enthalpies by 0.06 eV per atom and volumes by 1.7% on average."}, "notes": ["A learned potential took the relaxation's first steps, and DFT finished it. No distortion of lower symmetry was looked for, except any that an order of spins or orbitals brings, so the crystal may be unstable against one.", "The values with spin–orbit coupling rest on a further run, with no atom moved. All the others leave it out.", "The hull is built from a list of measured and predicted phases of these elements, in the same method. Most of those were relaxed by a learned potential and then loosely by DFT, which in a few left the potential's cell as it was.", "A label such as Sb1 counts that element's sites, in the structure's order.", "Our list of phases has no other structure of this formula, so none was compared.", "Nearly all the compounds of Fr from which the hull is built are copies of like elements' compounds, so a missing competing phase is likelier than usual.", "Francium has no stable isotope, so this crystal is radioactive."], "caution": "Some of these results are doubtful; see the notes after them.", "structure": {"cell": {"a": 9.247, "b": 11.248, "c": 17.504}, "sites": [["Fr", "8f", 0.25, 0.25, 0.25], ["Rb", "8h", 0, 0.2395, 0], ["Sb", "8i", 0, 0, 0.1552], ["Sb", "16n", 0.2647, 0, 0.0794]], "relaxed_in": "r²SCAN+rVV10", "before_relaxation": {"source": "a guess, made by putting other elements into another crystal's structure, with its cell estimated from like compounds, by learned potentials and a fit to DFT's volumes", "space_group": "Fmmm", "cell": {"a": 9.819, "b": 11.021, "c": 17.613}, "sites": [["Fr", "8f", 0.25, 0.25, 0.25], ["Rb", "8h", 0, 0.2448, 0], ["Sb", "8i", 0, 0, 0.1576], ["Sb", "16n", 0.2498, 0, 0.0795]]}}, "values": {"formation_energy_eV_per_atom": -0.45, "energy_above_hull_meV_per_atom": 24, "band_gap_eV": 0.23, "gap_is_direct": true, "least_direct_gap_eV": 0.23, "density_g_per_cm3": 4.92, "volume_Å3_per_atom": 45.51, "magnetic_order": "none", "formation_energy_with_spin_orbit_eV_per_atom": -0.457, "band_gap_with_spin_orbit_eV": 0.22, "least_direct_gap_with_spin_orbit_eV": 0.22, "dimensions_of_bonding": 3, "is_polar": false, "nearest_neighbours_Å": {"Sb–Sb": 2.78, "Rb–Sb": 3.83, "Fr–Sb": 4.0}, "neighbours": {"Fr": "8 Sb (4 at 4.00 and 4 at 4.10 Å), 2 Fr at 4.62 Å and 4 Rb at 4.95 Å", "Rb": "10 Sb (2 at 3.83, 4 at 3.90 and 4 at 3.91 Å), 2 Rb at 4.63 Å and 4 Fr at 4.95 Å", "Sb1": "2 Sb at 2.78 Å (123° apart), 2 Rb at 3.83 Å and 4 Fr at 4.00 Å", "Sb2": "2 Sb at 2.78 Å (118° apart), 4 Rb (2 at 3.90 and 2 at 3.91 Å) and 2 Fr at 4.10 Å"}, "lowest_mixture_of_other_formulas": [{"formula": "FrSb2", "space_group": "C2/m", "share_of_atoms": 0.6, "formation_energy_eV_per_atom": -0.41, "structure_is_by_analogy": true}, {"formula": "RbSb", "space_group": "P2_1/c", "share_of_atoms": 0.4, "formation_energy_eV_per_atom": -0.569, "structure_is_from": "the Materials Project"}], "energy_above_that_mixture_meV_per_atom": 24}, "notes_on_the_results": {"notes": ["With a gap as narrow as this crystal's, r²SCAN+rVV10 can put the wrong valley lowest, as it does in Ge.", "The formation energy is relative to bcc Fr (a calculated form, as the solid has never been made), bcc Rb and rhombohedral Sb.", "The relaxed crystal is itself among the listed phases, one built by analogy with a form of CsRbSb₃.", "No moments survive from a start with parallel spins.", "The band gap is direct, at the zone-boundary point k = (0, 1, 0). The conduction bands are as low at a point near k = (0, 0.02, 0.39), to within 0.01 eV. Here k is in the reciprocal axes of the conventional cell.", "Spin–orbit coupling changes the gap by at most a third, and on average narrows the direct gaps by under a third of the least one, so the bands are taken not to be inverted by it.", "In r²SCAN+rVV10, a gap as narrow as this crystal's is often half the real one, or less."]}, "run_times": {"relaxation_and_ground_state": ["The learned potential PET-MAD, first guess at the structure, which DFT may not use (10 atoms): 12 s on 4 vCPUs (AMD EPYC).", "r²SCAN+rVV10 single point, 2 runs (10 atoms): 74 s (32 k-points) and 2.7 min (3×3×3 k-mesh, spin-polarised) on 4 vCPUs (Intel Xeon).", "r²SCAN+rVV10 relaxation, 3 runs (10 atoms): from 31 s (96 k-points, 2 steps) to 1.8 min (45 k-points, 8 steps) on 16 vCPUs (Intel Xeon), summing to 3.5 min.", "r²SCAN+rVV10 single point with band energies, 2 runs (10 atoms, 63 k-points): 16 s (bands at 23 k-points) and 44 s (bands at 74 k-points) on 16 vCPUs (Intel Xeon).", "r²SCAN+rVV10 single point with band energies (10 atoms, 63 k-points, bands at 15 k-points): 84 s on 4 vCPUs (Intel Xeon).", "r²SCAN+rVV10+SOC single point with band energies, 2 runs (10 atoms, 32 k-points): 2.1 min (bands at 10 k-points) and 7.3 min (with a search for the band edges over many further k-points) on 16 vCPUs (Intel Xeon).", "Together these used 4.1 vCPU-hours."]}}